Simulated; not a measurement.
{"step": "CHCHC* → CCHC* + H*", "face": "Rh(211)", "about": "Part of a network of reactions for the thermal atomic layer deposition of Rh on itself. The slab was cut from the crystal at rev-vdW-DF2's lattice (a = 3.811 Å), and is 8.4 Å thick, with its lowest 50% of atoms held. It has (111) terraces three atoms wide, between (100) steps. In rev-vdW-DF2's tests of this slab with Cl, CO and an adatom, a finer k-mesh than the energies' moved an energy of adsorption by up to 0.02 eV (1.3%), a wider cell (where the site was the same) by 0.006 eV (0.4%), and more held layers by 0.03 eV (1.7%), where the percentages are of those energies' mean size. The clean slab has no moment in rev-vdW-DF2, but r²SCAN+rVV10 has a magnetic state that is 2 meV an atom lower, which isn't used.", "method": "Plane-wave PAW DFT in our DFT code. rev-vdW-DF2 made the structures and vibrations, from starts that learned potentials proposed, and r²SCAN+rVV10, optB88-vdW and RPBE are single points on those structures. optB88-vdW is close kin to rev-vdW-DF2, so their agreement shows little, and RPBE has no dispersion, so it binds large fragments too weakly. A star marks what is adsorbed. Each fragment is alone in its cell on a clean face, where a film that grows is crowded and rough. Energies are electronic, with no zero-point energy unless they say so. The slab is Rh72, with its lowest 36 atoms held, in a cell of 1.07 nm² by 25 Å, with a dipole correction. Its k-mesh is 2×2 shifted for structures and 3×3 for energies, which are extrapolated from a Gaussian smearing of 0.2 eV. Each energy had a search for lower electronic states. rev-vdW-DF2's also tested for a magnet, and the other methods have spin only where it found one. Wavenumbers are with the slab held still, so by the reduced mass the stretch of a bond to one of its atoms is too low, by up to about half where that atom is much the lighter. Reactants and products are each at their lowest found, and apart, from runs that aren't among those timed here. Atoms count as bonded within 1.22 times the sum of their covalent radii plus 0.1 Å, and hollows of different stacking aren't told apart.", "search": "The learned potential PET-MAD began 18 scans and 40 guesses with the bonds half made, and refined the lowest, which it also tried at 24 other places. Another learned potential climbed from 32 copies of the lowest tops. DFT tried 2 of the lowest paths, and a lower one may exist. Moves between sites and conformers are taken to be faster than the step. One calculator jumped between all these structures, which is the likely cause of any warning on its trajectory's energy.", "known_errors": ["Against 15 barriers of small molecules on Ru, Rh, Ir and NiAl, derived from measurements (three are those of functionals that match molecular beams, one of them RPBE), the mean absolute error was 0.41 eV (46% of the mean size) in rev-vdW-DF2, 0.50 (55%) in r²SCAN+rVV10, 0.35 (39%) in optB88-vdW and 0.16 (18%) in RPBE. On average rev-vdW-DF2 put the 7 from the gas 0.56 eV (77%) too low, the 5 splittings on the surface 0.29 eV (31%) too low and the 3 recombinations 0.28 eV (22%) too high. In rev-vdW-DF2, 29 differences between them of over 0.2 eV (0.87 on average) were 58% off, and 86% had the right sign. So rev-vdW-DF2 missed our pass mark (0.2 eV and 25%, with differences under 50% off and 85% right in sign). RPBE met it. Trends between faces are barely tested. No measured case had a halogen, a precursor or a large ligand, or was on Mo or a silicide.", "A random 162 steps were searched again on PET-MAD alone, about three times as hard and from another seed. In rev-vdW-DF2 its top was over 0.1 eV lower (about 14% of a typical barrier) in 24, and that much higher in 11. Only 10 of the lower ones were converged saddles that lead to the products, and those were at most 0.5 eV lower.", "As a test of the program alone, VASP made r²SCAN+rVV10 single points on the same structures for 1099 steps of smaller fragments without spin. Its barriers differed from our DFT code's by a mean 0.004 eV (0.6% of their mean size), and by at most 0.03."], "outcome": "The top is a saddle that was converged on DFT's forces, with a negative curvature along its mode. DFT relaxations from its two sides gave the structures before and after it. Those could stop at 0.05 eV/Å, so either may be a shelf and no true minimum.", "top_above_the_reactants_eV": {"rev-vdW-DF2": 0.97, "r²SCAN+rVV10": 0.97, "optB88-vdW": 1.09, "RPBE": 1.13, "range": "0.16 eV, 15% of their mean size (0.12 eV without RPBE)"}, "reaction_energy_eV": {"rev-vdW-DF2": 0.36, "r²SCAN+rVV10": 0.32, "optB88-vdW": 0.46, "RPBE": 0.5, "range": "0.18 eV, 44% of their mean size (0.14 eV without RPBE)", "signs": "agree"}, "rates": {"about": "By transition-state theory, at kT/h over the highest in free energy of the top and the two sides, with no tunnelling, diffusion or count of equivalent paths. Where two fragments meet, a constant is per site, and is to be multiplied by both coverages. The adsorbate's atoms vibrate harmonically on a rigid slab, with imaginary modes and those under 50 cm⁻¹ raised to that, which understates the entropy of what is loosely bound.", "°C": [200, 300, 400], "forward": {"rev-vdW-DF2_zero_point_change_to_the_top_eV": -0.17, "rev-vdW-DF2_prefactor_over_the_top_at_300_°C_per_s": "1.4e+13", "log10_rate_constant_per_s": {"rev-vdW-DF2": [4.5, 6.1, 7.2], "r²SCAN+rVV10": [4.5, 6.1, 7.2], "optB88-vdW": [3.3, 5.1, 6.4], "RPBE": [2.9, 4.8, 6.1], "range": [1.6, 1.3, 1.1], "range_without_RPBE": [1.2, 1.0, 0.8]}}, "backward": {"rev-vdW-DF2_zero_point_change_to_the_top_eV": -0.02, "rev-vdW-DF2_prefactor_over_the_top_at_300_°C_per_s": "8.2e+12", "log10_rate_constant_per_s": {"rev-vdW-DF2": [6.5, 7.7, 8.5], "r²SCAN+rVV10": [6.1, 7.3, 8.2], "optB88-vdW": [6.3, 7.5, 8.4], "RPBE": [6.4, 7.5, 8.4], "range": [0.4, 0.4, 0.3], "range_without_RPBE": [0.4, 0.4, 0.3]}}}, "in_rev-vdW-DF2": {"apart": {"CHCHC*": "C to 3 Rh; C to 1 Rh; C to 2 Rh", "CCHC*": "C to 3 Rh (×2); C to 1 Rh", "H*": "H to 2 Rh"}, "along_the_path": {"before": {"eV_against_the_top_on_the_structures_mesh": -0.26, "parting_C4–H5_Å": 1.14, "bonded": "C to 3 Rh (×2); C to 1 Rh"}, "top": {"eV_against_the_top_on_the_structures_mesh": 0.0, "parting_C4–H5_Å": 1.56, "bonded": "C to 3 Rh (×2); C to 1 Rh; H to 1 Rh"}, "after": {"eV_against_the_top_on_the_structures_mesh": -0.5, "parting_C4–H5_Å": 3.21, "bonded": "C to 3 Rh (×2); C to 1 Rh; H to 3 Rh"}}, "at_the_top": {"bonds_to_the_slab_Å": {"C1–Rh(s)": [1.94, 2.03, 2.16], "C2–Rh(s)": [2.32], "C4–Rh(s)": [2.01, 2.01, 2.05], "H5–Rh(s)": [1.64]}, "own_bonds_Å": {"C1–C2": 1.43, "C2–H3": 1.1, "C2–C4": 1.46}, "bader_charge_e": -0.6, "bader_charges_e": {"C1": -0.33, "C2": -0.05, "H3": 0.08, "C4": -0.31, "H5": 0.0}, "work_function_eV": {"clean": 5.15, "with_it": 4.92}, "d_band_centre_of_the_bonded_atoms_when_clean_eV": -1.78, "largest_move_of_a_slab_atom_Å": 0.18, "wavenumbers_cm-1": "761i 259 287 359 364 411 437 485 649 718 1065 1133 1226 1836 3017", "structure_Å": "C1 0.00 0.00 0.38; C2 1.25 -0.19 1.07; H3 1.33 -0.46 2.13; C4 2.34 0.36 0.27; H5 3.68 -0.03 0.97; Rh(s) -0.33 1.21 -1.21; Rh(s) -1.84 -0.52 0.08; Rh(s) 0.40 -2.10 0.07; Rh(s) 1.76 -0.50 -1.50; Rh(s) 2.10 2.13 -0.64; Rh(s) 4.18 0.34 -0.54"}}, "run_times": ["a search for a fragment's poses with the learned potential PET-MAD (77 atoms): 354 s on 16 vCPUs (AMD EPYC).", "a search for a step's saddles with the learned potential PET-MAD (77 atoms): 375 s on 16 vCPUs (AMD EPYC).", "rev-vdW-DF2 search for a saddle and its ends in our DFT code, with the learned potential PET-MAD choosing the steps (77 atoms): 829 s on 16 vCPUs (Intel Xeon).", "rev-vdW-DF2 relaxation of a slab in our DFT code (72 atoms): 34 s on 16 vCPUs (AMD EPYC).", "rev-vdW-DF2 single point on a slab in our DFT code, with a search for lower electronic states, 3 runs (72 to 77 atoms): 25 to 363 s each on 16 vCPUs (AMD EPYC).", "r²SCAN+rVV10 single point on a slab in our DFT code, with a search for lower electronic states, 2 runs (72 to 77 atoms): 122 to 167 s each on 16 vCPUs (AMD EPYC).", "optB88-vdW single point on a slab in our DFT code, with a search for lower electronic states, 2 runs (72 to 77 atoms): 38 to 61 s each on 16 vCPUs (AMD EPYC).", "RPBE single point on a slab in our DFT code, with a search for lower electronic states, 2 runs (72 to 77 atoms): 29 to 42 s each on 16 vCPUs (AMD EPYC).", "searches for saddles and their ends with a learned potential, and not DFT (77 atoms): 19 s on one shared H100.", "rev-vdW-DF2 force constants of an adsorbate by finite differences in our DFT code (77 atoms): 725 s on 16 vCPUs (AMD EPYC)."]}